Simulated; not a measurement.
{"material": "amorphous SiO₂/largely crystalline HfO₂ with an oxide layer of 75% Li and 25% Eu", "family": "dipole layers between amorphous silica and largely crystalline hafnia", "design": {"dopant": "Li", "codopant": "Eu", "share": 25}, "added_cations_1e14_per_cm2": {"Eu": 1.81, "Li": 5.44}, "method": "Learned potentials made this structure. NEP89 quenched the two films, and PET-MAD relaxed them, and then, with every mass set to 25 u, melted the middle of the stack at 5000 K, held it at 3200 K for 4.5 ps, cooled it to 1400 K in 9 ps and then to 100 K, and relaxed it. r²SCAN in VASP at 420 eV (PAW, Γ point, dipole correction) then relaxed it for up to 12 steps, towards 0.12 eV/Å. Atoms tagged 0 stayed where the potentials put them, and those tagged 2 moved as one body. A threshold shift is the vacuum step of a blank, which is the same stack with a layer of HfO₂, less this stack's. The learned potential is poor for open 4f shells, so it melted Y in place of Eu, and only the DFT relaxation tells the two apart. There Eu is trivalent, with its 4f electrons held in the core, so their levels are left out of the gap. Our DFT code has no PAW file of Eu, Gd or Yb with 4f in the core, so VASP calculated these cells. The undoped ones are our DFT code's.", "check_against_measurements": "This method missed its check: for six elements, differences between mean shifts were 0.32 V off, where 0.25 was allowed and predicting no change gives 0.44. That supports a large change's direction, and not its size. The other quantities are unchecked. No measured shift was compared for Eu. No measured shift was compared for Li.", "limits": "There is no silicon channel, gate metal or fixed charge, and the layer was put at the interface by hand. The potentials have no explicit long-range electrostatics. PET-MAD's energies favour large dipoles more than r²SCAN's do, so it probably exaggerates differences between layers. The slab's free faces can set its gap. The melt's height is fixed by an assumed volume for each oxide, which the added thickness mostly repeats.", "note": "This is one small glass. Its step scatters from glass to glass by 0.6 to 1.2 V, depending on the layer, so only the mean of many is a prediction. A state's shares are of its weight inside VASP's PAW spheres, and another division would give other shares.", "zero_of_the_shifts": "The blank only adds HfO₂ to HfO₂, which should shift nothing, yet its vacuum step lies 0.26 ± 0.05 V from that of the stack with no layer, for an unknown cause. So the zero of these shifts is unsure by about that much, and those from the blank were mostly more negative than the measured ones.", "threshold_shift_of_all_cells_V": {"mean": -0.708, "standard_error": 0.075, "cells": 128, "mean_from_the_stack_with_no_layer": -0.443}, "r2SCAN": {"vacuum_step_hafnia_less_silica_eV": -0.48, "slab_gap_eV": 4.393, "highest_filled_state_shares": {"O": 0.94, "Si": 0.0, "Hf": 0.06, "Li": 0.0, "Eu": 0.0}, "lowest_empty_state_shares": {"O": 0.15, "Si": 0.0, "Hf": 0.84, "Li": 0.0, "Eu": 0.0}, "threshold_shift_V": -0.938, "largest_force_left_eV_per_angstrom": 0.118, "dopants": {"Eu": {"effective_coordination_number": 4.53, "oxygen_bond_angstrom": 2.298, "share_of_its_oxygens_on_Si": 0.89, "share_of_its_oxygens_on_Hf": 0.33}, "Li": {"effective_coordination_number": 2.92, "oxygen_bond_angstrom": 1.967, "share_of_its_oxygens_on_Si": 0.83, "share_of_its_oxygens_on_Hf": 0.33}}, "Si_O_Si_bridges": 42, "oxygens_on_one_Si": 13, "O_O_bonds": 0}, "structure_from_the_learned_potentials": {"cell_angstrom": [10.5, 10.5, 28.0], "elements": "O O O O O O Si O O O O O Si Si O O Si O O Si O O Si Si O O O Si O Si Si O O O O O Si O O O Si O O Si Si Si O Si Si Si Si Si O O Si Si O O O O O Si O O Si O O O O O O O Hf O Hf Hf O Hf Hf Hf O Hf O O O O O O O Hf Hf O Hf Hf O O O O Hf O O O Hf O O O O Hf O O O O O Hf O O O Hf Hf Hf O Hf O O O Hf Hf O O O O O O O O O O Hf Hf O O O Hf O O Li Eu Li Eu Li O Li O O O Li O Li", "tags": "11011101000011110100001111110101011001101010001011111001111110011000000121112121222212212121211121221121211211122111211112222122112212222121112211111111111111", "positions_angstrom": [[9.8, 7.512, 11.19], [10.335, 7.192, 17.152], [5.738, 10.232, 6.274], [8.471, 9.084, 12.723], [6.826, 6.966, 17.047], [4.877, 1.919, 9.881], [6.43, 6.566, 7.502], [1.904, 8.334, 11.658], [1.25, 0.537, 7.387], [0.655, 1.933, 5.266], [3.642, 8.702, 6.712], [6.142, 5.999, 9.023], [8.931, 5.314, 13.529], [5.313, 7.15, 10.199], [10.035, 1.379, 9.095], [6.877, 0.889, 11.226], [0.728, 7.141, 7.903], [2.258, 1.983, 9.373], [9.621, 7.134, 5.356], [8.644, 1.46, 8.241], [10.139, 5.967, 7.66], [3.02, 0.403, 5.594], [5.026, 4.46, 11.784], [10.238, 2.785, 12.872], [6.601, 1.677, 17.102], [7.989, 6.351, 12.687], [1.35, 5.735, 11.022], [1.224, 6.394, 14.23], [0.461, 9.756, 5.161], [3.484, 0.405, 14.364], [0.999, 1.764, 8.423], [3.465, 4.069, 11.438], [2.16, 6.698, 7.25], [1.058, 7.627, 9.365], [6.231, 3.638, 10.973], [4.944, 6.432, 6.787], [1.363, 0.512, 5.77], [7.567, 2.413, 9.132], [10.067, 1.227, 12.476], [7.773, 0.113, 8.015], [3.588, 1.053, 9.525], [8.379, 9.39, 5.844], [5.265, 4.294, 13.34], [7.14, 9.61, 6.901], [4.124, 10.233, 6.651], [3.674, 7.267, 7.422], [7.009, 7.839, 10.74], [10.28, 2.947, 6.251], [0.881, 7.283, 10.901], [8.911, 2.088, 15.223], [3.298, 9.215, 11.614], [8.28, 7.724, 11.828], [1.483, 5.563, 15.582], [0.056, 8.493, 7.307], [9.87, 8.713, 5.854], [6.423, 2.11, 10.338], [8.896, 0.394, 15.225], [9.087, 2.353, 16.821], [5.099, 5.999, 11.31], [6.945, 9.639, 16.966], [1.142, 3.451, 12.393], [9.252, 5.818, 6.304], [8.962, 2.128, 6.789], [4.672, 8.472, 11.144], [2.102, 4.714, 12.033], [9.746, 4.379, 5.66], [3.961, 7.389, 9.018], [6.796, 8.162, 7.565], [7.65, 5.815, 6.709], [4.055, 0.388, 8.145], [0.745, 3.134, 7.567], [3.128, 10.457, 10.598], [5.167, 6.642, 21.309], [8.654, 1.776, 19.106], [5.128, 0.187, 17.372], [8.637, 5.89, 17.074], [5.166, 2.758, 22.782], [6.929, 8.232, 18.693], [3.416, 4.054, 22.412], [1.847, 0.287, 17.264], [1.667, 2.759, 22.785], [6.918, 9.305, 22.41], [10.417, 0.275, 21.024], [6.917, 2.804, 20.828], [5.198, 9.349, 18.905], [5.169, 8.01, 22.78], [5.166, 10.45, 22.834], [3.474, 1.989, 14.068], [3.415, 2.803, 20.827], [1.43, 5.792, 17.534], [3.417, 9.304, 22.41], [8.584, 9.495, 18.952], [6.914, 4.054, 22.412], [0.086, 2.823, 18.365], [3.422, 6.581, 17.401], [1.992, 0.13, 15.092], [3.417, 0.276, 21.02], [4.955, 0.234, 15.166], [8.665, 6.64, 21.31], [10.42, 8.055, 20.824], [3.474, 9.473, 17.085], [4.749, 4.525, 15.972], [10.417, 9.302, 22.411], [1.689, 1.548, 19.176], [3.418, 5.527, 21.023], [8.571, 5.349, 15.116], [5.173, 1.526, 19.201], [1.666, 6.64, 21.308], [10.295, 2.663, 14.527], [10.103, 4.689, 17.849], [10.387, 10.083, 17.275], [8.667, 8.009, 22.781], [8.666, 10.451, 22.839], [6.782, 2.866, 18.713], [3.615, 1.596, 17.151], [1.088, 2.133, 16.841], [10.418, 2.802, 20.83], [8.505, 0.376, 17.427], [10.388, 8.455, 18.74], [3.407, 2.785, 18.753], [1.72, 9.387, 18.836], [5.168, 1.391, 21.309], [3.418, 8.054, 20.825], [1.666, 5.2, 22.835], [5.166, 5.2, 22.837], [5.312, 5.595, 17.5], [1.667, 1.39, 21.312], [8.668, 2.76, 22.785], [8.604, 6.918, 19.089], [1.946, 4.11, 18.507], [8.663, 5.2, 22.838], [6.915, 5.526, 21.022], [1.572, 6.954, 19.198], [6.92, 8.055, 20.824], [1.666, 8.009, 22.779], [6.919, 0.278, 21.022], [1.668, 10.45, 22.837], [3.435, 8.184, 18.698], [10.416, 4.054, 22.414], [4.999, 4.045, 18.775], [5.251, 6.872, 19.202], [7.546, 2.508, 14.548], [8.669, 1.392, 21.313], [10.414, 5.527, 21.024], [2.484, 5.712, 13.313], [7.28, 4.662, 9.775], [0.013, 9.848, 13.958], [8.481, 0.428, 11.93], [5.427, 2.765, 14.903], [6.905, 10.038, 14.953], [1.005, 7.976, 14.322], [6.287, 9.615, 11.197], [10.458, 5.825, 13.408], [9.028, 3.893, 12.658], [3.515, 9.86, 13.088], [4.091, 5.344, 14.401], [7.263, 4.54, 17.767], [1.745, 2.525, 15.097]]}, "structure_after_r2SCAN": {"cell_angstrom": [10.5, 10.5, 28.0], "elements": "O O O O O O Si O O O O O Si Si O O Si O O Si O O Si Si O O O Si O Si Si O O O O O Si O O O Si O O Si Si Si O Si Si Si Si Si O O Si Si O O O O O Si O O Si O O O O O O O Hf O Hf Hf O Hf Hf Hf O Hf O O O O O O O Hf Hf O Hf Hf O O O O Hf O O O Hf O O O O Hf O O O O O Hf O O O Hf Hf Hf O Hf O O O Hf Hf O O O O O O O O O O Hf Hf O O O Hf O O Li Eu Li Eu Li O Li O O O Li O Li", "tags": "11011101000011110100001111110101011001101010001011111001111110011000000121112121222212212121211121221121211211122111211112222122112212222121112211111111111111", "positions_angstrom": [[9.705, 7.294, 11.222], [10.177, 6.692, 17.179], [5.738, 10.232, 6.274], [8.344, 8.815, 12.786], [6.677, 6.501, 17.09], [4.836, 1.672, 10.061], [6.43, 6.566, 7.502], [1.804, 8.117, 11.693], [1.25, 0.537, 7.387], [0.655, 1.933, 5.266], [3.642, 8.702, 6.712], [6.142, 5.999, 9.023], [8.806, 5.008, 13.554], [5.276, 7.044, 10.229], [10.031, 1.393, 9.087], [6.913, 0.744, 11.251], [0.728, 7.141, 7.903], [2.248, 1.908, 9.4], [9.621, 7.134, 5.356], [8.644, 1.46, 8.241], [10.139, 5.967, 7.66], [3.02, 0.403, 5.594], [4.919, 4.298, 11.774], [10.16, 2.494, 12.911], [6.419, 1.232, 17.095], [7.898, 6.066, 12.682], [1.232, 5.515, 11.019], [1.122, 6.042, 14.29], [0.461, 9.756, 5.161], [3.357, 0.078, 14.417], [0.999, 1.764, 8.423], [3.366, 3.878, 11.406], [2.16, 6.698, 7.25], [0.986, 7.514, 9.406], [6.15, 3.506, 10.962], [4.944, 6.432, 6.787], [1.363, 0.512, 5.77], [7.522, 2.349, 9.159], [10.043, 0.944, 12.475], [7.773, 0.113, 8.015], [3.529, 0.906, 9.57], [8.379, 9.39, 5.844], [5.148, 4.073, 13.327], [7.14, 9.61, 6.901], [4.124, 10.233, 6.651], [3.674, 7.267, 7.422], [6.92, 7.665, 10.798], [10.28, 2.947, 6.251], [0.784, 7.072, 10.919], [8.814, 1.686, 15.256], [3.179, 9.023, 11.589], [8.185, 7.469, 11.873], [1.379, 5.139, 15.596], [0.056, 8.493, 7.307], [9.87, 8.713, 5.854], [6.403, 1.964, 10.39], [8.815, -0.006, 15.276], [8.904, 1.926, 16.867], [4.983, 5.826, 11.256], [6.797, 9.201, 16.993], [1.038, 3.206, 12.399], [9.252, 5.818, 6.304], [8.962, 2.128, 6.789], [4.601, 8.324, 11.198], [1.987, 4.471, 12.022], [9.746, 4.379, 5.66], [3.961, 7.389, 9.018], [6.796, 8.162, 7.565], [7.65, 5.815, 6.709], [4.055, 0.388, 8.145], [0.745, 3.134, 7.567], [2.984, 10.227, 10.518], [4.995, 6.122, 21.305], [8.477, 1.264, 19.117], [4.966, -0.278, 17.392], [8.478, 5.419, 17.128], [4.994, 2.238, 22.778], [6.774, 7.768, 18.715], [3.245, 3.534, 22.408], [1.682, -0.201, 17.338], [1.495, 2.239, 22.78], [6.746, 8.785, 22.406], [10.245, -0.245, 21.02], [6.745, 2.284, 20.824], [5.045, 8.853, 18.903], [4.997, 7.49, 22.776], [4.995, 9.93, 22.83], [3.339, 1.668, 14.156], [3.243, 2.283, 20.823], [1.274, 5.299, 17.551], [3.245, 8.784, 22.406], [8.428, 8.995, 18.959], [6.743, 3.534, 22.408], [-0.084, 2.355, 18.396], [3.264, 6.096, 17.459], [1.89, -0.23, 15.149], [3.245, -0.244, 21.016], [4.807, -0.189, 15.198], [8.493, 6.12, 21.306], [10.248, 7.535, 20.819], [3.313, 9.006, 17.126], [4.616, 4.17, 15.984], [10.245, 8.782, 22.407], [1.53, 1.045, 19.191], [3.246, 5.007, 21.019], [8.402, 4.988, 15.13], [5.013, 1.024, 19.207], [1.494, 6.12, 21.304], [10.194, 2.311, 14.571], [9.955, 4.207, 17.84], [10.235, 9.568, 17.306], [8.495, 7.489, 22.777], [8.494, 9.931, 22.835], [6.614, 2.374, 18.712], [3.426, 1.106, 17.195], [0.866, 1.602, 16.888], [10.246, 2.282, 20.826], [8.379, -0.099, 17.444], [10.228, 7.953, 18.757], [3.243, 2.294, 18.778], [1.558, 8.875, 18.874], [4.996, 0.871, 21.305], [3.246, 7.534, 20.821], [1.495, 4.68, 22.831], [4.994, 4.68, 22.832], [5.174, 5.133, 17.558], [1.495, 0.87, 21.307], [8.496, 2.24, 22.78], [8.441, 6.416, 19.1], [1.78, 3.593, 18.478], [8.491, 4.68, 22.834], [6.744, 5.006, 21.018], [1.396, 6.442, 19.21], [6.748, 7.535, 20.82], [1.494, 7.489, 22.775], [6.747, -0.242, 21.018], [1.496, 9.93, 22.833], [3.276, 7.698, 18.712], [10.244, 3.534, 22.41], [4.834, 3.534, 18.751], [5.09, 6.387, 19.228], [7.483, 2.06, 14.488], [8.497, 0.872, 21.309], [10.243, 5.007, 21.02], [2.365, 5.434, 13.32], [7.148, 4.481, 9.688], [-0.031, 9.507, 13.964], [8.445, 0.173, 11.997], [5.352, 2.442, 14.888], [6.773, 9.656, 14.988], [0.973, 7.623, 14.431], [6.25, 9.462, 11.35], [10.322, 5.555, 13.469], [8.939, 3.591, 12.693], [3.357, 9.669, 13.056], [3.923, 5.01, 14.456], [7.106, 4.068, 17.809], [1.622, 2.064, 15.203]]}, "run_times": ["melt and quench of 2 cells with the learned potential PET-MAD, 64 runs (158 atoms): 2,385 to 8,023 s each on 4 vCPUs (AMD EPYC, Intel Xeon).", "r²SCAN relaxation in VASP, 128 runs (158 atoms): 841 to 3,343 s each on 16 vCPUs (AMD EPYC, Intel Xeon).", "HSE06 single point in VASP, 4 runs (158 atoms): 1,158 to 1,667 s each on 16 vCPUs (AMD EPYC, Intel Xeon)."]}